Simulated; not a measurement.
{"material": "amorphous La₀.₆Nb₀.₄O₁.₉ on GaN", "family": "amorphous insulators on GaN and silicon carbide", "design": {"channel": "GaN", "host": "La", "guest": "Nb", "share": 0.4, "nitrogen": 0}, "what": "one cell of amorphous La₀.₆Nb₀.₄O₁.₉", "formula": "La19Nb13O61", "method": "Quenched from the melt with the learned potential PET-MAD, which also gave the vibrations, and relaxed with its cell in r²SCAN (our DFT code). The gap with vibrations is from one snapshot, so its difference from the gap at rest is noisy. A gap is at Γ. It passes over one filled level for every 20 anions, and up to as many empty ones that are spread over fewer than ten atoms. The optical permittivity is from r²SCAN in VASP.", "check_against_measurements": {"summary": "Barriers for holes were compared with 18 photoemission values from three groups, mostly of simple oxides on GaN. A change of insulator within one group's values was 0.63 eV off, against 1.03 eV for predicting no change, but among the metal oxides alone it was hardly better than predicting no change. Barriers for electrons failed the same check (1.6 eV off, no better than no change), and oxynitrides, the interface's own dipole and the other properties are unchecked.", "properties": {"barrier for holes": {"bar": "missed, with an error in a change of 0.63 eV, where 0.5 was allowed and predicting no change gives 1.03", "least_change_taken_as_resolved": "0.65 eV"}}, "failed": {"barrier for electrons": "an error in a change of 1.63 eV, against a bar of 0.50 and 1.60 for predicting no change"}}, "known_limit": "Against 12 measured cases on GaN and SiC, ten of this method's conduction edges were within about 0.8 eV, as often high as low. MgO's was about 3 eV too low, and that of an oxide of Al and Ti 1.5 eV too high. So a change in the barrier for electrons between insulators was no better than predicting none.", "caveats": ["By our own rule, a cell is partly crystallised if its cations' strongest Bragg peak is over half a perfect crystal's. Glassy ones have 0.15 to 0.4 of it, and some lie between.", "The hybrid's gaps of these glasses can miss those of real films by about 2 eV either way. Silica's is 9.9 eV against a measured 8.9 (Afanas'ev and Stesmans, 2000), and MgO's barriers on GaN are 2.3 eV for holes and 0.1 for electrons, against a measured 1.2 and 2.8 (Supardan and colleagues, 2019)."], "quench_ps": 14.4, "partly_crystallised": false, "density_g_cm3": 5.584, "optical_permittivity_zz": 4.3, "gap_ev": {"r2scan": 4.062, "hse06": 5.256, "dielectric_dependent_pbe0": 5.862, "dielectric_dependent_pbe0_with_vibrations": 5.492}, "cations": {"La": {"anions_around": 7.526, "median_bond_angstrom": 2.518}, "Nb": {"anions_around": 5.538, "median_bond_angstrom": 1.942}}, "largest_force_left_ev_angstrom": 0.062, "structure_from_learned_potential": {"lattice_angstrom": [[11.423, 0.0, 0.0], [0.0, 11.423, 0.0], [0.0, 0.0, 11.423]], "sites_fractional": [["O", 0.5346, 0.9427, 0.0502], ["La", 0.1058, 0.7197, 0.1841], ["O", 0.765, 0.0497, 0.8665], ["La", 0.6455, 0.9277, 0.2136], ["O", 0.2408, 0.7729, 0.9142], ["O", 0.2613, 0.0474, 0.386], ["O", 0.5851, 0.5238, 0.6978], ["Nb", 0.1412, 0.4452, 0.3117], ["La", 0.0473, 0.7271, 0.8503], ["La", 0.7841, 0.6561, 0.6772], ["O", 0.2602, 0.3227, 0.291], ["O", 0.2814, 0.0056, 0.8461], ["O", 0.8895, 0.1351, 0.493], ["La", 0.4076, 0.0901, 0.0104], ["O", 0.4673, 0.6699, 0.4717], ["O", 0.3579, 0.2233, 0.8448], ["O", 0.034, 0.095, 0.6751], ["Nb", 0.8598, 0.8271, 0.4021], ["O", 0.4606, 0.79, 0.7815], ["La", 0.9033, 0.373, 0.0856], ["O", 0.6677, 0.0498, 0.5374], ["O", 0.4852, 0.2317, 0.6317], ["O", 0.7453, 0.4273, 0.2161], ["O", 0.817, 0.9925, 0.3251], ["O", 0.6837, 0.5313, 0.5022], ["Nb", 0.7718, 0.2128, 0.8757], ["O", 0.9613, 0.1333, 0.116], ["O", 0.0138, 0.5104, 0.921], ["Nb", 0.7382, 0.1172, 0.4092], ["O", 0.637, 0.2868, 0.8175], ["La", 0.1331, 0.1677, 0.8449], ["La", 0.5855, 0.3253, 0.245], ["La", 0.1686, 0.9869, 0.5524], ["O", 0.4937, 0.4061, 0.4362], ["O", 0.3757, 0.9643, 0.6342], ["O", 0.4376, 0.4799, 0.1951], ["O", 0.8011, 0.9057, 0.0717], ["Nb", 0.8178, 0.7148, 0.0792], ["O", 0.0512, 0.5905, 0.338], ["La", 0.1062, 0.6648, 0.5249], ["O", 0.9808, 0.7815, 0.0356], ["O", 0.724, 0.283, 0.4138], ["La", 0.4803, 0.6613, 0.252], ["O", 0.11, 0.2256, 0.4663], ["O", 0.3149, 0.7633, 0.1997], ["Nb", 0.5111, 0.5298, 0.5436], ["O", 0.7723, 0.6987, 0.9248], ["O", 0.3791, 0.4651, 0.6315], ["O", 0.2567, 0.1581, 0.6485], ["La", 0.5386, 0.8646, 0.553], ["O", 0.6188, 0.1188, 0.2882], ["O", 0.6657, 0.7187, 0.1573], ["O", 0.9013, 0.7719, 0.2575], ["O", 0.1982, 0.821, 0.3937], ["La", 0.6334, 0.8784, 0.8878], ["O", 0.8948, 0.5816, 0.1284], ["Nb", 0.4086, 0.1168, 0.7188], ["O", 0.0142, 0.5775, 0.6948], ["O", 0.3292, 0.4619, 0.9624], ["O", 0.4485, 0.2783, 0.088], ["O", 0.1969, 0.4781, 0.4658], ["Nb", 0.3194, 0.3854, 0.1007], ["O", 0.8138, 0.462, 0.7621], ["O", 0.4646, 0.8834, 0.3383], ["Nb", 0.3096, 0.9091, 0.2931], ["O", 0.6861, 0.8375, 0.6835], ["La", 0.7012, 0.3349, 0.6192], ["O", 0.2978, 0.0161, 0.1668], ["O", 0.2092, 0.2574, 0.0661], ["La", 0.8428, 0.4985, 0.372], ["O", 0.6964, 0.8147, 0.4149], ["La", 0.313, 0.3061, 0.5093], ["La", 0.8508, 0.9897, 0.6746], ["O", 0.1957, 0.512, 0.1699], ["O", 0.8336, 0.2131, 0.7046], ["La", 0.1364, 0.1482, 0.2398], ["O", 0.9685, 0.9026, 0.5014], ["O", 0.0757, 0.9401, 0.1825], ["O", 0.515, 0.0403, 0.8209], ["O", 0.0766, 0.3257, 0.7105], ["O", 0.1943, 0.8001, 0.6797], ["Nb", 0.3109, 0.8489, 0.7926], ["O", 0.7441, 0.2562, 0.0312], ["O", 0.9181, 0.8065, 0.7321], ["O", 0.9097, 0.3804, 0.5437], ["Nb", 0.9911, 0.2391, 0.5753], ["Nb", 0.9612, 0.9759, 0.069], ["La", 0.4592, 0.4051, 0.8159], ["O", 0.0074, 0.3571, 0.2758], ["O", 0.9326, 0.2873, 0.8957], ["O", 0.0278, 0.9952, 0.9236], ["O", 0.8906, 0.6804, 0.4899], ["Nb", 0.9723, 0.4399, 0.7837]]}, "structure_after_r2scan": {"lattice_angstrom": [[11.334, -0.488, 0.308], [-0.488, 11.002, 0.556], [0.308, 0.556, 11.563]], "sites_fractional": [["O", 0.5191, 0.9339, 0.0805], ["La", 0.113, 0.7305, 0.1579], ["O", 0.7454, 0.0492, 0.8744], ["La", 0.6332, 0.9061, 0.2318], ["O", 0.2051, 0.7595, 0.9614], ["O", 0.2602, 0.0586, 0.4234], ["O", 0.5679, 0.62, 0.6609], ["Nb", 0.1548, 0.4334, 0.3061], ["La", 0.0144, 0.7243, 0.8567], ["La", 0.7899, 0.6694, 0.6558], ["O", 0.2689, 0.3092, 0.2649], ["O", 0.2602, 0.9969, 0.8578], ["O", 0.8938, 0.1537, 0.4811], ["La", 0.3837, 0.0724, 0.0217], ["O", 0.4909, 0.6829, 0.4421], ["O", 0.3635, 0.2257, 0.8309], ["O", 0.0289, 0.1164, 0.6657], ["Nb", 0.8892, 0.8396, 0.4008], ["O", 0.4403, 0.7617, 0.8353], ["La", 0.912, 0.3635, 0.0788], ["O", 0.6692, 0.0531, 0.5325], ["O", 0.4959, 0.187, 0.5984], ["O", 0.7593, 0.4309, 0.1879], ["O", 0.8141, 0.9914, 0.3214], ["O", 0.703, 0.5247, 0.5051], ["Nb", 0.7515, 0.2164, 0.873], ["O", 0.9433, 0.1409, 0.126], ["O", 0.991, 0.5037, 0.9077], ["Nb", 0.7413, 0.1214, 0.3934], ["O", 0.6149, 0.2687, 0.8005], ["La", 0.1412, 0.191, 0.8309], ["La", 0.5913, 0.3237, 0.204], ["La", 0.1537, 0.9621, 0.5942], ["O", 0.5044, 0.4395, 0.3878], ["O", 0.3694, 0.9414, 0.6653], ["O", 0.4548, 0.4709, 0.1388], ["O", 0.7843, 0.9004, 0.0784], ["Nb", 0.8112, 0.7082, 0.0938], ["O", 0.0697, 0.577, 0.3346], ["La", 0.126, 0.6243, 0.5258], ["O", 0.9681, 0.805, 0.0326], ["O", 0.7293, 0.293, 0.3941], ["La", 0.426, 0.6122, 0.2571], ["O", 0.124, 0.2812, 0.4533], ["O", 0.2969, 0.7741, 0.2548], ["Nb", 0.537, 0.5412, 0.519], ["O", 0.7802, 0.6911, 0.9405], ["O", 0.4395, 0.4191, 0.6195], ["O", 0.2603, 0.1523, 0.6516], ["La", 0.5356, 0.8411, 0.5929], ["O", 0.6287, 0.1175, 0.2776], ["O", 0.6511, 0.6974, 0.1658], ["O", 0.8661, 0.7575, 0.2671], ["O", 0.2269, 0.8136, 0.4731], ["La", 0.6151, 0.8579, 0.9204], ["O", 0.9255, 0.593, 0.133], ["Nb", 0.408, 0.1049, 0.7266], ["O", 0.9924, 0.593, 0.693], ["O", 0.3141, 0.452, 0.9355], ["O", 0.4458, 0.2736, 0.0505], ["O", 0.258, 0.491, 0.4236], ["Nb", 0.3156, 0.37, 0.0823], ["O", 0.7858, 0.455, 0.7571], ["O", 0.4732, 0.9202, 0.3836], ["Nb", 0.3181, 0.9168, 0.3468], ["O", 0.681, 0.8438, 0.7266], ["La", 0.6901, 0.3099, 0.5968], ["O", 0.2932, 0.0216, 0.2094], ["O", 0.2038, 0.2333, 0.0584], ["La", 0.8567, 0.508, 0.3456], ["O", 0.7501, 0.823, 0.5012], ["La", 0.3402, 0.2785, 0.4805], ["La", 0.8316, 0.0026, 0.678], ["O", 0.2233, 0.5171, 0.1628], ["O", 0.8312, 0.2263, 0.7], ["La", 0.1156, 0.1252, 0.2632], ["O", 0.0197, 0.9464, 0.4267], ["O", 0.0638, 0.9455, 0.1698], ["O", 0.4943, 0.0182, 0.84], ["O", 0.0735, 0.3567, 0.6934], ["O", 0.1923, 0.7681, 0.7264], ["Nb", 0.2989, 0.8321, 0.8289], ["O", 0.7188, 0.261, 0.0216], ["O", 0.9454, 0.8418, 0.7], ["O", 0.9183, 0.4041, 0.5307], ["Nb", 0.9945, 0.2585, 0.5626], ["Nb", 0.9461, 0.9883, 0.0663], ["La", 0.4748, 0.4193, 0.8207], ["O", 0.0116, 0.3504, 0.2632], ["O", 0.9212, 0.2795, 0.8894], ["O", 0.0089, 0.032, 0.919], ["O", 0.9358, 0.6927, 0.4836], ["Nb", 0.9469, 0.4345, 0.7728]]}, "run_times": ["r²SCAN and HSE06 on the channel's crystal in our DFT code (4 atoms): 11 s on 16 vCPUs (Intel Xeon).", "melt, quench and vibrations of the glass with PET-MAD, 6 runs (93 atoms): 1,767 to 1,867 s each on 4 vCPUs (AMD EPYC).", "r²SCAN relaxation of the glass in our DFT code, 6 runs (93 atoms): 108 to 1,068 s each on 16 vCPUs (AMD EPYC, Intel Xeon).", "levels of the glass in our DFT code, once with HSE06 and twice with dielectric-dependent PBE0, 6 runs (93 atoms): 224 to 519 s each on 16 vCPUs (AMD EPYC, Intel Xeon).", "melt and quench of the insulator on the channel with PET-MAD, 10 runs (276 atoms): 713 to 1,403 s each on 16 vCPUs (AMD EPYC, Intel Xeon).", "r²SCAN relaxation of the stack in our DFT code, 10 runs (366 atoms): 435 to 1,606 s each on 16 vCPUs (AMD EPYC, Intel Xeon)."]}